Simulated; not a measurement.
{"formula": "LaFe2SiC", "space_group": "Cmcm", "property": "altermagnetism and spin splitting", "method": {"name": "r²SCAN", "program": "dft", "known_error": "Its classing of a given order agreed with a second analysis for all 137 antiferromagnets in our tests, so it is as sure as the calculated order and structure."}, "notes": ["The remaining notes are on the crystal's structure and ground state.", "r²SCAN puts the magnetic metals Cr, Fe and Co too low in energy beside many of their compounds, so one that has been made can seem unstable, most of all where that element is among its competing phases.", "r²SCAN can give a metal moments that are too large, or that the real one lacks, and can choose the wrong order."], "structure": {"cell": {"a": 3.931, "b": 10.832, "c": 7.089}, "sites": [["La", "4c", 0, 0.4552, 0.25], ["Fe", "8f", 0, 0.1682, 0.0613], ["Si", "4c", 0, 0.7337, 0.25], ["C", "4a", 0, 0, 0]], "relaxed_in": "r²SCAN", "starting_structure": "a calculated one from the Alexandria database"}, "values": {"is_altermagnet": false, "largest_spin_moment_within_a_sphere_μB": 2.19, "best_other_order_less_best_altermagnet_meV_per_magnetic_atom": -156}, "ground_state": {"method": "r²SCAN", "program": "dft", "energy_above_hull_meV_per_atom": 82, "magnetic_order": "antiferromagnetic"}, "notes_on_the_results": {"notes": ["In the calculated order, spins are parallel out to 2.78 Å, and opposed in all of the Fe–Fe pairs at 3.75 Å and in none at 3.93 Å. The real crystal's pattern can be another.", "It isn't an altermagnet, since a translation takes one spin's atoms to the other's, which makes the two spins' bands the same at every k-point. Of the orders that were searched, the best altermagnet lies 156 meV per Fe higher. That compares the best order of each sort on the structure and k-points of the search's rougher runs, and so leaves out what each gains by relaxing.", "The remaining notes are on the crystal's structure and ground state.", "Another structure of this formula, one built by analogy with a form of SmFe₂SiC, in space group Cmcm too, with much the same sites, lies 8 meV per atom below the crystal."]}}